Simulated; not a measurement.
{"series": "A molecule breaks one of a surface atom's bonds (the etchant: HF; the surface: amorphous SiO₂ with 2.1 OSiMe₃ and 2.1 OH per nm²; the site: 1; the bond: to *O (a back bond); the atom's end groups: (OSi(CH₃)₃); the atom's bonds to the solid: 3)", "what_changes": "the proton's relay", "about": "These values are gathered from the members' own records, and the series may have further members that aren't given here. A pair of members is compared in the methods that have both. The methods disagree on it if two put it in opposite orders, each by more than any stated margin, and it's otherwise too close to tell if one is within that margin. Signs are counted likewise. A percentage is null where the mean size is within the margin. Agreement between methods doesn't show that they're right.", "quantities": [{"quantity": "the barrier from the lowest earlier minimum on the surface to the saddle, in eV", "methods_and_checks": ["Plane-wave PAW DFT on slabs in VASP 6.6.1, with no zero-point terms. A learned potential proposed the structures, r²SCAN+rVV10 converged them, and any other method is a single point on those. Where 17 saddles from the same search were set against experiments, mostly for small molecules on silicon and metals, r²SCAN+rVV10's energy from the gas was off by 0.38 eV on average (70% of their mean size), and too low in 16. Against seven measured activation energies of eliminations from silanes, halodisilanes and germanes in the gas, r²SCAN+rVV10 with zero-point terms was off by 0.18 eV on average (8%), and missed our mark on the changes between like reactions (0.28 eV off, or about 100% of their mean size). On those molecules ωB97M-V (7%) and CCSD(T) (5%) met our marks. The highest step of one atom's removal didn't predict the measured activation energies of eight whole etches of Si and SiO₂, and missed our mark. Three of those, all by halogens or their atoms, had a stage for which no path to a stable product was found, and the other five were off by 0.8 eV on average (about 80%). These checks, and any counts of repeated searches, are from calculations in our DFT code, another code. The quickest 26 of 28 steps that were searched afresh in both codes had the same sort of outcome, though in one a search found only a part of the path. Their r²SCAN+rVV10 barriers and other energies differed by a mean 0.018 eV (under 2%), and by at most 0.05 eV but for two reaction energies (0.13 and 0.28 eV), whose searches probably found different products. The other 2 weren't compared. RPBE has no dispersion term, so can put a state that dispersion binds, as it does a large adsorbed molecule, far too high. The methods' agreement is therefore also counted without it. A value “on a cluster” is a hybrid's on the slab, corrected to the named method on a cluster that is cut from it, and so isn't independent of that hybrid's."], "members": [{"member": "HF", "note": "Its own record lists a doubt.", "r²SCAN+rVV10": 0.82, "CCSD(T) on a cluster": 1.18, "HSE06-D3(BJ)": 1.01, "rev-vdW-DF2": 0.83, "RPBE": 1.4, "ωB97M-V on a cluster": 1.02}, {"member": "H₂O", "note": "Only a part of the step has a saddle."}, {"member": "NH₃", "note": "Its own record lists a doubt.", "r²SCAN+rVV10": 0.86, "CCSD(T) on a cluster": 0.91, "HSE06-D3(BJ)": 0.96, "rev-vdW-DF2": 0.88, "RPBE": 1.02, "ωB97M-V on a cluster": 0.86}, {"member": "none", "note": "Its own record lists a doubt.", "r²SCAN+rVV10": 1.3, "HSE06-D3(BJ)": 1.38, "rev-vdW-DF2": 1.24, "RPBE": 1.37}], "agreement": {"margin": 0.03, "all methods but CCSD(T) on a cluster and RPBE and ωB97M-V on a cluster": {"on_each_member's_sign": {"agree": 3, "disagree": 0}, "on_each_pair's_order": {"agree": 2, "disagree": 1}}, "all methods": {"on_each_member's_sign": {"agree": 3, "disagree": 0}, "on_each_pair's_order": {"agree": 1, "disagree": 1, "too_close_to_tell": 1}}, "HSE06-D3(BJ) against r²SCAN+rVV10": {"on_each_member's_sign": {"agree": 3, "disagree": 0}, "on_each_pair's_order": {"agree": 2, "disagree": 1}, "mean_difference": 0.123, "mean_absolute_difference_as_percent_of_the_mean_size": 12.4, "mean_absolute_difference_in_changes_between_members_as_percent_of_their_mean_size": 22.9}, "rev-vdW-DF2 against r²SCAN+rVV10": {"on_each_member's_sign": {"agree": 3, "disagree": 0}, "on_each_pair's_order": {"agree": 3, "disagree": 0}, "mean_difference": -0.01, "mean_absolute_difference_as_percent_of_the_mean_size": 3.0, "mean_absolute_difference_in_changes_between_members_as_percent_of_their_mean_size": 16.7}, "RPBE against r²SCAN+rVV10": {"on_each_member's_sign": {"agree": 3, "disagree": 0}, "on_each_pair's_order": {"agree": 1, "disagree": 1, "too_close_to_tell": 1}, "mean_difference": 0.27, "mean_absolute_difference_as_percent_of_the_mean_size": 27.2, "mean_absolute_difference_in_changes_between_members_as_percent_of_their_mean_size": 106.2}, "CCSD(T) on a cluster against r²SCAN+rVV10": {"on_each_member's_sign": {"agree": 2, "disagree": 0}, "on_each_pair's_order": {"agree": 0, "disagree": 1}, "mean_difference": 0.205, "mean_absolute_difference_as_percent_of_the_mean_size": 24.4, "mean_absolute_difference_in_changes_between_members_as_percent_of_their_mean_size": 775.0}, "ωB97M-V on a cluster against r²SCAN+rVV10": {"on_each_member's_sign": {"agree": 2, "disagree": 0}, "on_each_pair's_order": {"agree": 0, "disagree": 1}, "mean_difference": 0.1, "mean_absolute_difference_as_percent_of_the_mean_size": 11.9, "mean_absolute_difference_in_changes_between_members_as_percent_of_their_mean_size": 500.0}}}, {"quantity": "the largest rise on the whole way from the reactants to the products, any desorption included, in eV", "methods_and_checks": ["Plane-wave PAW DFT on slabs in VASP 6.6.1, with no zero-point terms. A learned potential proposed the structures, r²SCAN+rVV10 converged them, and any other method is a single point on those. Where 17 saddles from the same search were set against experiments, mostly for small molecules on silicon and metals, r²SCAN+rVV10's energy from the gas was off by 0.38 eV on average (70% of their mean size), and too low in 16. Against seven measured activation energies of eliminations from silanes, halodisilanes and germanes in the gas, r²SCAN+rVV10 with zero-point terms was off by 0.18 eV on average (8%), and missed our mark on the changes between like reactions (0.28 eV off, or about 100% of their mean size). On those molecules ωB97M-V (7%) and CCSD(T) (5%) met our marks. The highest step of one atom's removal didn't predict the measured activation energies of eight whole etches of Si and SiO₂, and missed our mark. Three of those, all by halogens or their atoms, had a stage for which no path to a stable product was found, and the other five were off by 0.8 eV on average (about 80%). These checks, and any counts of repeated searches, are from calculations in our DFT code, another code. The quickest 26 of 28 steps that were searched afresh in both codes had the same sort of outcome, though in one a search found only a part of the path. Their r²SCAN+rVV10 barriers and other energies differed by a mean 0.018 eV (under 2%), and by at most 0.05 eV but for two reaction energies (0.13 and 0.28 eV), whose searches probably found different products. The other 2 weren't compared. RPBE has no dispersion term, so can put a state that dispersion binds, as it does a large adsorbed molecule, far too high. The methods' agreement is therefore also counted without it. A value “on a cluster” is a hybrid's on the slab, corrected to the named method on a cluster that is cut from it, and so isn't independent of that hybrid's."], "members": [{"member": "HF", "note": "Its own record lists a doubt.", "r²SCAN+rVV10": 0.82, "CCSD(T) on a cluster": 1.18, "HSE06-D3(BJ)": 1.01, "rev-vdW-DF2": 0.83, "RPBE": 1.4, "ωB97M-V on a cluster": 1.02}, {"member": "H₂O", "note": "Its own record lists a doubt. It includes the relay's own desorption. In r²SCAN+rVV10 its surface after the step lies 1.27 eV above the lowest product found, so a better way to the gas may need up to that much less.", "r²SCAN+rVV10": 0.95, "CCSD(T) on a cluster": 1.16, "HSE06-D3(BJ)": 1.09, "rev-vdW-DF2": 0.93, "RPBE": 1.55, "ωB97M-V on a cluster": 1.07}, {"member": "NH₃", "note": "Its own record lists a doubt. It includes the relay's own desorption. In r²SCAN+rVV10 its surface after the step lies 1.28 eV above the lowest product found, so a better way to the gas may need up to that much less.", "r²SCAN+rVV10": 1.3, "CCSD(T) on a cluster": 1.17, "HSE06-D3(BJ)": 1.33, "rev-vdW-DF2": 1.32, "RPBE": 1.02, "ωB97M-V on a cluster": 1.21}, {"member": "none", "note": "Its own record lists a doubt.", "r²SCAN+rVV10": 1.3, "HSE06-D3(BJ)": 1.38, "rev-vdW-DF2": 1.24, "RPBE": 1.37}], "agreement": {"margin": 0.03, "all methods but CCSD(T) on a cluster and RPBE and ωB97M-V on a cluster": {"on_each_member's_sign": {"agree": 4, "disagree": 0}, "on_each_pair's_order": {"agree": 5, "disagree": 1}}, "all methods": {"on_each_member's_sign": {"agree": 4, "disagree": 0}, "on_each_pair's_order": {"agree": 0, "disagree": 4, "too_close_to_tell": 2}}, "HSE06-D3(BJ) against r²SCAN+rVV10": {"on_each_member's_sign": {"agree": 4, "disagree": 0}, "on_each_pair's_order": {"agree": 5, "disagree": 0, "too_close_to_tell": 1}, "mean_difference": 0.11, "mean_absolute_difference_as_percent_of_the_mean_size": 10.1, "mean_absolute_difference_in_changes_between_members_as_percent_of_their_mean_size": 30.2}, "rev-vdW-DF2 against r²SCAN+rVV10": {"on_each_member's_sign": {"agree": 4, "disagree": 0}, "on_each_pair's_order": {"agree": 5, "disagree": 0, "too_close_to_tell": 1}, "mean_difference": -0.0125, "mean_absolute_difference_as_percent_of_the_mean_size": 2.5, "mean_absolute_difference_in_changes_between_members_as_percent_of_their_mean_size": 15.1}, "RPBE against r²SCAN+rVV10": {"on_each_member's_sign": {"agree": 4, "disagree": 0}, "on_each_pair's_order": {"agree": 1, "disagree": 3, "too_close_to_tell": 2}, "mean_difference": 0.243, "mean_absolute_difference_as_percent_of_the_mean_size": 35.0, "mean_absolute_difference_in_changes_between_members_as_percent_of_their_mean_size": 176.0}, "CCSD(T) on a cluster against r²SCAN+rVV10": {"on_each_member's_sign": {"agree": 3, "disagree": 0}, "on_each_pair's_order": {"agree": 0, "disagree": 0, "too_close_to_tell": 3}, "mean_difference": 0.147, "mean_absolute_difference_as_percent_of_the_mean_size": 22.8, "mean_absolute_difference_in_changes_between_members_as_percent_of_their_mean_size": 102.1}, "ωB97M-V on a cluster against r²SCAN+rVV10": {"on_each_member's_sign": {"agree": 3, "disagree": 0}, "on_each_pair's_order": {"agree": 3, "disagree": 0}, "mean_difference": 0.0767, "mean_absolute_difference_as_percent_of_the_mean_size": 13.4, "mean_absolute_difference_in_changes_between_members_as_percent_of_their_mean_size": 60.4}}}, {"quantity": "the saddle's energy from the gas, in eV", "methods_and_checks": ["Plane-wave PAW DFT on slabs in VASP 6.6.1, with no zero-point terms. A learned potential proposed the structures, r²SCAN+rVV10 converged them, and any other method is a single point on those. Where 17 saddles from the same search were set against experiments, mostly for small molecules on silicon and metals, r²SCAN+rVV10's energy from the gas was off by 0.38 eV on average (70% of their mean size), and too low in 16. Against seven measured activation energies of eliminations from silanes, halodisilanes and germanes in the gas, r²SCAN+rVV10 with zero-point terms was off by 0.18 eV on average (8%), and missed our mark on the changes between like reactions (0.28 eV off, or about 100% of their mean size). On those molecules ωB97M-V (7%) and CCSD(T) (5%) met our marks. The highest step of one atom's removal didn't predict the measured activation energies of eight whole etches of Si and SiO₂, and missed our mark. Three of those, all by halogens or their atoms, had a stage for which no path to a stable product was found, and the other five were off by 0.8 eV on average (about 80%). These checks, and any counts of repeated searches, are from calculations in our DFT code, another code. The quickest 26 of 28 steps that were searched afresh in both codes had the same sort of outcome, though in one a search found only a part of the path. Their r²SCAN+rVV10 barriers and other energies differed by a mean 0.018 eV (under 2%), and by at most 0.05 eV but for two reaction energies (0.13 and 0.28 eV), whose searches probably found different products. The other 2 weren't compared. RPBE has no dispersion term, so can put a state that dispersion binds, as it does a large adsorbed molecule, far too high. The methods' agreement is therefore also counted without it. A value “on a cluster” is a hybrid's on the slab, corrected to the named method on a cluster that is cut from it, and so isn't independent of that hybrid's."], "members": [{"member": "HF", "note": "Its own record lists a doubt.", "r²SCAN+rVV10": -0.17, "CCSD(T) on a cluster": 0.32, "HSE06-D3(BJ)": 0.1, "rev-vdW-DF2": -0.1, "RPBE": 0.75, "ωB97M-V on a cluster": 0.13}, {"member": "H₂O", "note": "Only a part of the step has a saddle."}, {"member": "NH₃", "note": "Its own record lists a doubt.", "r²SCAN+rVV10": -0.69, "CCSD(T) on a cluster": -0.33, "HSE06-D3(BJ)": -0.44, "rev-vdW-DF2": -0.57, "RPBE": 0.59, "ωB97M-V on a cluster": -0.45}, {"member": "none", "note": "Its own record lists a doubt.", "r²SCAN+rVV10": 0.8, "CCSD(T) on a cluster": 1.11, "HSE06-D3(BJ)": 0.98, "rev-vdW-DF2": 0.82, "RPBE": 1.22, "ωB97M-V on a cluster": 0.97}], "agreement": {"margin": 0.03, "all methods but CCSD(T) on a cluster and RPBE and ωB97M-V on a cluster": {"on_each_member's_sign": {"agree": 2, "disagree": 1}, "on_each_pair's_order": {"agree": 3, "disagree": 0}}, "all methods": {"on_each_member's_sign": {"agree": 1, "disagree": 2}, "on_each_pair's_order": {"agree": 3, "disagree": 0}}, "HSE06-D3(BJ) against r²SCAN+rVV10": {"on_each_member's_sign": {"agree": 2, "disagree": 1}, "on_each_pair's_order": {"agree": 3, "disagree": 0}, "mean_difference": 0.233, "mean_absolute_difference_as_percent_of_the_mean_size": 42.2, "mean_absolute_difference_in_changes_between_members_as_percent_of_their_mean_size": 6.0}, "rev-vdW-DF2 against r²SCAN+rVV10": {"on_each_member's_sign": {"agree": 3, "disagree": 0}, "on_each_pair's_order": {"agree": 3, "disagree": 0}, "mean_difference": 0.07, "mean_absolute_difference_as_percent_of_the_mean_size": 12.7, "mean_absolute_difference_in_changes_between_members_as_percent_of_their_mean_size": 6.7}, "CCSD(T) on a cluster against r²SCAN+rVV10": {"on_each_member's_sign": {"agree": 2, "disagree": 1}, "on_each_pair's_order": {"agree": 3, "disagree": 0}, "mean_difference": 0.387, "mean_absolute_difference_as_percent_of_the_mean_size": 69.9, "mean_absolute_difference_in_changes_between_members_as_percent_of_their_mean_size": 12.1}, "RPBE against r²SCAN+rVV10": {"on_each_member's_sign": {"agree": 1, "disagree": 2}, "on_each_pair's_order": {"agree": 3, "disagree": 0}, "mean_difference": 0.873, "mean_absolute_difference_as_percent_of_the_mean_size": 157.8, "mean_absolute_difference_in_changes_between_members_as_percent_of_their_mean_size": 57.7}, "ωB97M-V on a cluster against r²SCAN+rVV10": {"on_each_member's_sign": {"agree": 2, "disagree": 1}, "on_each_pair's_order": {"agree": 3, "disagree": 0}, "mean_difference": 0.237, "mean_absolute_difference_as_percent_of_the_mean_size": 42.8, "mean_absolute_difference_in_changes_between_members_as_percent_of_their_mean_size": 8.7}}}, {"quantity": "the adsorption energy, in eV", "methods_and_checks": ["Plane-wave PAW DFT on slabs in VASP 6.6.1, with no zero-point terms. A learned potential proposed the structures, r²SCAN+rVV10 converged them, and any other method is a single point on those. Where 17 saddles from the same search were set against experiments, mostly for small molecules on silicon and metals, r²SCAN+rVV10's energy from the gas was off by 0.38 eV on average (70% of their mean size), and too low in 16. Against seven measured activation energies of eliminations from silanes, halodisilanes and germanes in the gas, r²SCAN+rVV10 with zero-point terms was off by 0.18 eV on average (8%), and missed our mark on the changes between like reactions (0.28 eV off, or about 100% of their mean size). On those molecules ωB97M-V (7%) and CCSD(T) (5%) met our marks. The highest step of one atom's removal didn't predict the measured activation energies of eight whole etches of Si and SiO₂, and missed our mark. Three of those, all by halogens or their atoms, had a stage for which no path to a stable product was found, and the other five were off by 0.8 eV on average (about 80%). These checks, and any counts of repeated searches, are from calculations in our DFT code, another code. The quickest 26 of 28 steps that were searched afresh in both codes had the same sort of outcome, though in one a search found only a part of the path. Their r²SCAN+rVV10 barriers and other energies differed by a mean 0.018 eV (under 2%), and by at most 0.05 eV but for two reaction energies (0.13 and 0.28 eV), whose searches probably found different products. The other 2 weren't compared. RPBE has no dispersion term, so can put a state that dispersion binds, as it does a large adsorbed molecule, far too high. The methods' agreement is therefore also counted without it. A value “on a cluster” is a hybrid's on the slab, corrected to the named method on a cluster that is cut from it, and so isn't independent of that hybrid's."], "members": [{"member": "HF", "note": "Its own record lists a doubt.", "r²SCAN+rVV10": -0.99, "CCSD(T) on a cluster": -0.87, "HSE06-D3(BJ)": -0.91, "rev-vdW-DF2": -0.93, "RPBE": -0.64, "ωB97M-V on a cluster": -0.89}, {"member": "H₂O", "note": "Its own record lists a doubt.", "r²SCAN+rVV10": -1.21, "CCSD(T) on a cluster": -0.98, "HSE06-D3(BJ)": -1.06, "rev-vdW-DF2": -1.08, "RPBE": -0.34, "ωB97M-V on a cluster": -1.04}, {"member": "NH₃", "note": "Its own record lists a doubt.", "r²SCAN+rVV10": -1.55, "CCSD(T) on a cluster": -1.24, "HSE06-D3(BJ)": -1.41, "rev-vdW-DF2": -1.45, "RPBE": -0.43, "ωB97M-V on a cluster": -1.31}, {"member": "none", "note": "Its own record lists a doubt.", "r²SCAN+rVV10": -0.5, "HSE06-D3(BJ)": -0.4, "rev-vdW-DF2": -0.42, "RPBE": -0.15}], "agreement": {"margin": 0.03, "all methods but CCSD(T) on a cluster and RPBE and ωB97M-V on a cluster": {"on_each_member's_sign": {"agree": 4, "disagree": 0}, "on_each_pair's_order": {"agree": 6, "disagree": 0}}, "all methods": {"on_each_member's_sign": {"agree": 4, "disagree": 0}, "on_each_pair's_order": {"agree": 4, "disagree": 2}}, "HSE06-D3(BJ) against r²SCAN+rVV10": {"on_each_member's_sign": {"agree": 4, "disagree": 0}, "on_each_pair's_order": {"agree": 6, "disagree": 0}, "mean_difference": 0.117, "mean_absolute_difference_as_percent_of_the_mean_size": 11.1, "mean_absolute_difference_in_changes_between_members_as_percent_of_their_mean_size": 7.4}, "rev-vdW-DF2 against r²SCAN+rVV10": {"on_each_member's_sign": {"agree": 4, "disagree": 0}, "on_each_pair's_order": {"agree": 6, "disagree": 0}, "mean_difference": 0.0925, "mean_absolute_difference_as_percent_of_the_mean_size": 8.7, "mean_absolute_difference_in_changes_between_members_as_percent_of_their_mean_size": 6.8}, "RPBE against r²SCAN+rVV10": {"on_each_member's_sign": {"agree": 4, "disagree": 0}, "on_each_pair's_order": {"agree": 4, "disagree": 2}, "mean_difference": 0.672, "mean_absolute_difference_as_percent_of_the_mean_size": 63.3, "mean_absolute_difference_in_changes_between_members_as_percent_of_their_mean_size": 84.0}, "CCSD(T) on a cluster against r²SCAN+rVV10": {"on_each_member's_sign": {"agree": 3, "disagree": 0}, "on_each_pair's_order": {"agree": 3, "disagree": 0}, "mean_difference": 0.22, "mean_absolute_difference_as_percent_of_the_mean_size": 17.6, "mean_absolute_difference_in_changes_between_members_as_percent_of_their_mean_size": 33.9}, "ωB97M-V on a cluster against r²SCAN+rVV10": {"on_each_member's_sign": {"agree": 3, "disagree": 0}, "on_each_pair's_order": {"agree": 3, "disagree": 0}, "mean_difference": 0.17, "mean_absolute_difference_as_percent_of_the_mean_size": 13.6, "mean_absolute_difference_in_changes_between_members_as_percent_of_their_mean_size": 25.0}}}, {"quantity": "the reaction energy, in eV", "methods_and_checks": ["Plane-wave PAW DFT on slabs in VASP 6.6.1, with no zero-point terms. A learned potential proposed the structures, r²SCAN+rVV10 converged them, and any other method is a single point on those. Where 17 saddles from the same search were set against experiments, mostly for small molecules on silicon and metals, r²SCAN+rVV10's energy from the gas was off by 0.38 eV on average (70% of their mean size), and too low in 16. Against seven measured activation energies of eliminations from silanes, halodisilanes and germanes in the gas, r²SCAN+rVV10 with zero-point terms was off by 0.18 eV on average (8%), and missed our mark on the changes between like reactions (0.28 eV off, or about 100% of their mean size). On those molecules ωB97M-V (7%) and CCSD(T) (5%) met our marks. The highest step of one atom's removal didn't predict the measured activation energies of eight whole etches of Si and SiO₂, and missed our mark. Three of those, all by halogens or their atoms, had a stage for which no path to a stable product was found, and the other five were off by 0.8 eV on average (about 80%). These checks, and any counts of repeated searches, are from calculations in our DFT code, another code. The quickest 26 of 28 steps that were searched afresh in both codes had the same sort of outcome, though in one a search found only a part of the path. Their r²SCAN+rVV10 barriers and other energies differed by a mean 0.018 eV (under 2%), and by at most 0.05 eV but for two reaction energies (0.13 and 0.28 eV), whose searches probably found different products. The other 2 weren't compared. RPBE has no dispersion term, so can put a state that dispersion binds, as it does a large adsorbed molecule, far too high. The methods' agreement is therefore also counted without it. A value “on a cluster” is a hybrid's on the slab, corrected to the named method on a cluster that is cut from it, and so isn't independent of that hybrid's. A relay comes back unchanged, so it can't change this energy. Any differences here only show which forms of the surface and the product each case's search found."], "members": [{"member": "HF", "note": "Its own record lists a doubt. It's to the lowest product found, which is at another bond or site than the path. The path's own is -0.93 eV in r²SCAN+rVV10.", "r²SCAN+rVV10": -1.46, "HSE06-D3(BJ)": -1.37, "rev-vdW-DF2": -1.33, "RPBE": -1.26}, {"member": "H₂O", "note": "Its own record lists a doubt. It's to the lowest product found, which is at another bond or site than the path. The path's own is -0.25 eV in r²SCAN+rVV10.", "r²SCAN+rVV10": -1.52, "HSE06-D3(BJ)": -1.39, "rev-vdW-DF2": -1.42, "RPBE": -1.66}, {"member": "NH₃", "note": "Its own record lists a doubt. It's to the lowest product found, which is at another bond or site than the path. The path's own is -0.25 eV in r²SCAN+rVV10.", "r²SCAN+rVV10": -1.53, "HSE06-D3(BJ)": -1.4, "rev-vdW-DF2": -1.42, "RPBE": -1.63}, {"member": "none", "note": "Its own record lists a doubt.", "r²SCAN+rVV10": -1.54, "CCSD(T) on a cluster": -1.37, "HSE06-D3(BJ)": -1.39, "rev-vdW-DF2": -1.41, "RPBE": -1.63, "ωB97M-V on a cluster": -1.4}], "agreement": {"margin": 0.03, "all methods but RPBE and CCSD(T) on a cluster and ωB97M-V on a cluster": {"on_each_member's_sign": {"agree": 4, "disagree": 0}, "on_each_pair's_order": {"agree": 0, "disagree": 0, "too_close_to_tell": 6}}, "all methods": {"on_each_member's_sign": {"agree": 4, "disagree": 0}, "on_each_pair's_order": {"agree": 0, "disagree": 0, "too_close_to_tell": 6}}, "HSE06-D3(BJ) against r²SCAN+rVV10": {"on_each_member's_sign": {"agree": 4, "disagree": 0}, "on_each_pair's_order": {"agree": 0, "disagree": 0, "too_close_to_tell": 6}, "mean_difference": 0.125, "mean_absolute_difference_as_percent_of_the_mean_size": 8.3, "mean_absolute_difference_in_changes_between_members_as_percent_of_their_mean_size": 72.0}, "rev-vdW-DF2 against r²SCAN+rVV10": {"on_each_member's_sign": {"agree": 4, "disagree": 0}, "on_each_pair's_order": {"agree": 3, "disagree": 0, "too_close_to_tell": 3}, "mean_difference": 0.118, "mean_absolute_difference_as_percent_of_the_mean_size": 7.8, "mean_absolute_difference_in_changes_between_members_as_percent_of_their_mean_size": 44.0}, "RPBE against r²SCAN+rVV10": {"on_each_member's_sign": {"agree": 4, "disagree": 0}, "on_each_pair's_order": {"agree": 3, "disagree": 0, "too_close_to_tell": 3}, "mean_difference": -0.0325, "mean_absolute_difference_as_percent_of_the_mean_size": 8.8, "mean_absolute_difference_in_changes_between_members_as_percent_of_their_mean_size": 412.0}}}]}